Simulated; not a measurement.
{"formula": "SrSnSi3O9", "space_group": "P-6c2", "property": "point defect", "of": {"defect": "Gd on Sr's site"}, "method": {"name": "r²SCAN supercell at one k-point, searched from several starting structures in PBEsol, corrected for its size, and set against HSE06's band edges, with the 4f electrons of Gd held in the core, as many as Gd³⁺ has, but put in the valence for a final correction to the energy", "program": "VASP 6.6.1, with our DFT code for the band edges and the permittivity, and pydefect 0.10.1 for the correction", "known_error": "This sort of defect wasn't checked systematically, but donors' levels deeper than 0.1 eV were 0.4 eV from measured ones on average, and anion vacancies' 0.6 eV; any level at which the 4f shell of Gd gains or loses an electron is missing, and so is any charge that needs one; formation energies were 0.5 eV off for Schottky and Frenkel pairs, nearly all in halides, and a like calculation of neutral oxygen vacancies was 0.8 eV off. The correction for Gd's 4f electrons hasn't been checked against measurement."}, "notes": ["Charges from +1 to −1 were calculated, in a supercell of 84 atoms whose images lie 9.9 Å apart. There, at one mean-value k-point, away from Γ, VASP relaxed twelve defect structures with PBEsol, and then, with r²SCAN, the best at each charge that the defect held. A relaxation stops, often at its first step in the second functional, once it is predicted to gain under 4 meV more in the first or 8 meV in the second, and that gain is counted. One that runs out of steps may have up to 50 meV left. The size correction (after Kumagai and Oba) uses a static permittivity of 7.2 to 7.6 by axis.", "The remaining notes are on the crystal's structure and ground state.", "The gap in r²SCAN is typically 20 to 30% too narrow, by our tests."], "caution": "Some of these results are doubtful; see the notes after them.", "values": {"host_band_gap_eV": 5.73, "stable_charges": null, "transition_levels": [{"charges": "+1/0", "above_valence_band_eV": null, "below_conduction_band_eV": null}, {"charges": "0/-1", "above_valence_band_eV": null, "below_conduction_band_eV": null}], "formation_energy_with_fermi_level_at_valence_band_top_eV": {"+1": -2.2, "0": null, "-1": 6.95}, "formation_energy_with_fermi_level_in_mid_gap_eV": 0.67, "growth_for_these_energies": {"favours_the_defect": "most", "chemical_potentials_from_elements_at_0_K_eV": {"Gd": -5.66, "Sr": -4.61}, "in_equilibrium_with": ["elemental Sn", "solid SiO₂ from the Materials Project", "solid SnO₂ from the Materials Project", "solid Gd₂Si₂O₇ from the Materials Project"]}, "unpaired_electrons_outside_4f_shells": {"+1": 0, "0": 1, "-1": 0}}, "structure": {"cell": {"a": 6.614, "c": 9.902}, "sites": [["Sr", "2a", 0, 0, 0], ["Sn", "2c", "1/3", "2/3", 0], ["Si", "6k", 0.4379, 0.0497, 0.25], ["O", "6k", 0.4157, 0.2852, 0.25], ["O", "12l", 0.0873, 0.3969, 0.1135]], "relaxed_in": "r²SCAN", "starting_structure": "a guess, made by putting other elements into another crystal's structure, and relaxing or resizing it with learned potentials"}, "ground_state": {"method": "r²SCAN", "program": "our DFT code", "energy_above_hull_meV_per_atom": 0, "magnetic_order": "none"}, "notes_on_the_results": {"notes": ["Aligned by the mean electrostatic potential, HSE06's valence-band top lies 0.86 eV below r²SCAN's, and its conduction-band bottom 0.28 eV above r²SCAN's, whose gap is 4.59 eV with the supercell's settings. These values leave out spin–orbit coupling, which hardly changes the ground state's gap. Unless it is said below, a deep level stays put while those edges move, so its depth changes by that edge's shift.", "The charges' crossing (+1/−1) lies 4.57 eV above the valence-band top.", "At a charge of +1, it has 6 O at 2.44 Å, where Sr had 6 O at 2.64 Å. At a charge of −1, it has 6 O at 2.11 to 2.52 Å, where Sr had 6 O at 2.64 Å, and 2 O atoms have moved 1.0 Å towards the defect's site. At a charge of 0 the defect has the localised electron. 45% of its orbital is on one Sn, with 33% in all on four O nearby. The Sn's 6 bonds to O, of 2.02 to 2.12 Å, lengthen by between 0.06 and 0.35 Å.", "The following capture's numbers are only for information, and aren't settled, since the energy of one of its two charges isn't. At a charge of 0 the defect can capture a hole from the valence-band top, which frees 4.19 eV. The atoms then move, by 3.9 amu^½ Å in mass-weighted distance, and give 1.88 eV to phonons, so the emission peaks at 2.31 eV. Of that relaxation, 0.36 eV is the correction for the cell's size, mostly for the ions' polarisation beyond it. The motion and its forces are only those within the cell. By the forces that set off that motion, the phonons' mean energy is 61 meV, and so the Huang–Rhys factor is 31. That makes the band 0.80 eV wide at half its height in the cold, and 0.88 eV at 300 K. The two states' parabolas cross 0.71 eV up, which is the classical barrier to capture without light. Any error in HSE06's gap passes into these energies.", "The 4f electrons of Gd are held in the core, so any band edge, level or trapping that they would bring is left out. But the competing phases have those electrons in the valence. So VASP repeated the finished supercell that way at a charge of +1, with the atoms held and seven more unpaired electrons, and likewise the ferromagnetic metal. That moved the formation energy by +0.23 eV at +1, which the energies here include. The change at +1 is taken to hold at charges of 0 and −1 too, where Gd's own state is much the same.", "At a charge of 0 the electron is loosely trapped. In our tests such ones came out up to 1.1 eV deeper than in HSE06, so that charge's energy and levels aren't settled.", "These numbers aren't settled, and are only for information. The charges that came out stable are +1, 0 and −1. With the Fermi level at the valence-band top, the formation energy came out at 1.99 eV at a charge of 0. A localised carrier's energy is from an orbital of the distorted cell without it, and moves with its band edge from r²SCAN to HSE06. Counted from the valence-band top, the runs put the level (+1/0) at 4.19 eV and the level (0/−1) at 4.96 eV.", "O₂ is taken as no richer than at 1000 K and 1 bar, and all else is at 0 K. With the Fermi level less than 2.20 eV above the valence-band top its energy is below zero, so it would form until it had pushed the Fermi level back.", "Only the nearest neighbours are listed, so longer bonds may be left out. HSE06 often makes so wide a gap too narrow, by a few tenths of an eV or, in the widest, by over 2 eV, so levels may lie further from one edge or both than is given, and one just inside the true gap may be missed. The edges' error also passes into the formation energies of charged states, and of those with a shallow or localised carrier."]}, "run_times": {"this_property": ["Our DFT code, r²SCAN single point (28 atoms, 48 k-points): 28 s on 4 vCPUs (Intel Xeon).", "Our DFT code, HSE06 single point with band energies (28 atoms, 18 k-points, bands at 1 k-point): 35 s on 16 vCPUs (AMD EPYC).", "Our DFT code, r²SCAN single point with band energies (28 atoms, 75 k-points, bands at 4 k-points): 21 s on 4 vCPUs (Intel Xeon).", "Our DFT code, r²SCAN DFPT Γ-point phonons, permittivity and Born charges with their ground state (28 atoms, 48 k-points, further k-points of its own for the field's response): 81 s on 16 vCPUs (AMD EPYC).", "pydefect, finite-size charge corrections, 16 runs: 2 to 4 s each on 4 vCPUs (AMD EPYC), summing to 44 s.", "Its runs, timed or not, include those on the perfect crystal, and any on an element, but not those behind its hull of competing phases."]}}